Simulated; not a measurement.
{"formula": "La2AuZn16", "space_group": "R3m", "property": "optical response and colour of a metal", "method": {"name": "r²SCAN", "program": "dft", "known_error": "In our tests on 21 metals, its reflectance near 633 nm missed the measured one by 4 percentage points in the median, but by 19 to 28 in copper, TiN and AuAl₂, and in an earlier test by 38 in VN."}, "notes": ["The spectrum is that of independent particles, without local fields or spin–orbit coupling. The free electrons' damping isn't calculated, but taken as 0.1 eV. The transitions between bands are smeared by 0.1 eV, and their lifetimes, which would smooth peaks and dips, are left out.", "A reflectance is a flat surface's at normal incidence, and the colour is that of its mirror reflection in daylight. They and ε are means over polarisations. The film is free-standing and has that mean ε, and the sunlight is AM1.5G. The sphere is far smaller than the wavelength, and a value for a range is a mean over photon energy.", "r²SCAN misplaces the f levels of La, so the transitions from or to them are unreliable.", "The lowest plasmon is taken as the first energy at which ε₁ rises through zero with an ε₂ under 2, or under 5 if that zero is sharp. The strongest peak of energy loss can lie far higher. Over 8 eV ε₁ often grazes zero, so the plasmon can be many eV wide, and another zero could have counted. Its energy hasn't been tested against measurement."], "structure": {"cell": {"a": 9.04, "c": 13.242}, "sites": [["La", "3a", 0, 0, 0], ["La", "3a", 0, 0, 0.3231], ["Au", "3a", 0, 0, 0.5608], ["Zn", "3a", 0, 0, 0.7632], ["Zn", "9b", 0.1636, 0.8364, 0.1511], ["Zn", "9b", 0.1677, 0.8323, 0.4946], ["Zn", "9b", 0.169, 0.831, 0.8396], ["Zn", "18c", 0.0448, 0.378, 0.3279]], "relaxed_in": "r²SCAN", "starting_structure": "a guess, made by putting other elements into a known structure and scaling its cell"}, "values": {"unscreened_plasma_energy_of_free_electrons_eV": 3.56, "least_unscreened_plasma_energy_over_polarisations_eV": 3.47, "polarisation_of_plasmon_and_onset": "none, as they are those of the mean ε", "lowest_plasmon_eV": 12.27, "interband_onset_eV": null, "reflectance_percent": {"450 nm": 67, "550 nm": 66, "633 nm": 64, "650 nm": 64}, "permittivity_at_633_nm": {"ε1": -5.6, "ε2": 31}, "interband_ε2": {"0.5 eV": 109, "0.75 eV": 62, "1 eV": 46, "1.25 eV": 39, "1.5 eV": 36, "2 eV": 31, "3 eV": 13, "5 eV": 6.2}, "plasmonic_quality_−ε1/ε2_at_633_nm": 0.18, "colour_CIELAB": {"L*": 85, "a*": -1, "b*": -1, "C*": 1}, "sunlight_absorbed_by_an_opaque_piece_percent": 33, "daylight_through_a_10_nm_film_percent": 14, "width_of_hyperbolic_range_eV": 0.0, "absorption_of_a_small_sphere_in_water_um2_per_um3": {"400 to 700 nm": 12, "700 to 1350 nm": 3.8}, "mean_interband_ε2_from_800_to_2500_nm": 53}, "ground_state": {"method": "r²SCAN", "program": "dft", "energy_above_hull_meV_per_atom": 5, "magnetic_order": "none"}, "notes_on_the_results": {"notes": ["The free electrons' plasma energy is 3.56 eV (3.6 across c and 3.5 along c). With the transitions between bands, the lowest plasmon lies at 12.27 eV, where the mean ε₁ rises through zero and ε₂, with the free electrons' part, is 0.84.", "The mean ε₂ of the transitions between bands is already over 1 at 0.3 eV, the lowest energy that is looked at, so no onset is given. A clear window, in which it stays under 1 just above the plasmon, is looked for only where the plasmon lies under 5 eV.", "The absorption of a small sphere of it in water has no strong, clear peak between 0.5 and 5 eV, but rises to 68 μm² per μm³ by 5 eV. The sphere's plasmon needs ε₁ near −3.5 and a small ε₂."]}, "run_times": {"this_property": ["r²SCAN single point with independent-particle optics (19 atoms, 200 k-points, 235 bands, k·p interpolation between the k-points): 4.3 min on 4 vCPUs (Intel Xeon)."]}}